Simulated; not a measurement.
{"formula": "FeSi4P4", "space_group": "P1", "property": "electronic permittivity and Born charges", "method": {"name": "HSE06 perturbation theory, with the ions held, on the structure from r²SCAN", "program": "dft", "known_error": "In our tests of HSE06 on 19 crystals without moments, the electronic permittivity was typically 2% from the measured one, and at worst 35% too low."}, "notes": ["The indices and the reflectance, at normal incidence, hold well below the gap and above the vibrations, and the polarisability is by Clausius and Mossotti's relation. A single permittivity is a mean over directions, and the single index and the reflectance follow from the mean electronic permittivity. The principal indices are listed lowest first, and the birefringence is their spread.", "Tensors have x along a and y in the plane of a and b, and a Born tensor is that of the atom at its site's listed position, with a row for each direction of the field. An element's sites are numbered in the structure's order.", "The structure's stability wasn't tested in HSE06.", "The remaining notes are on the crystal's structure and ground state.", "The gap in r²SCAN is typically 20 to 30% too narrow, by our tests."], "caution": "Some of these results are doubtful; see the notes after them.", "structure": {"cell": {"a": 4.873, "b": 5.545, "c": 6.06, "alpha": 85.34, "beta": 68.37, "gamma": 70.38}, "sites": [["Fe", "1a", 0, 0, 0], ["Si", "1a", 0.2385, 0.3382, 0.4311], ["Si", "1a", 0.3459, 0.5999, 0.8853], ["Si", "1a", 0.681, 0.7771, 0.2165], ["Si", "1a", 0.8474, 0.9715, 0.6973], ["P", "1a", 0.1568, 0.0113, 0.3091], ["P", "1a", 0.3296, 0.2194, 0.7687], ["P", "1a", 0.6341, 0.3998, 0.1177], ["P", "1a", 0.7638, 0.6423, 0.5646]], "relaxed_in": "r²SCAN", "starting_structure": "a calculated one from the Materials Project"}, "values": {"electronic_permittivity": 13.0, "refractive_index": 3.61, "principal_refractive_indices": [3.538, 3.59, 3.697], "birefringence": 0.159, "reflectance_below_the_gap": 0.32, "electronic_polarisability_Å3_per_formula_unit": 27.4, "electronic_permittivity_tensor": [[13.2, 0, -0.5], [0, 12.9, 0.2], [-0.5, 0.2, 13.0]], "born_charges_e": [{"site": "Fe", "mean": -5.01, "tensor": [[-5.41, 0.79, 0.62], [0.67, -4.24, -0.1], [0.38, 0.06, -5.37]]}, {"site": "Si1", "mean": 1.65, "tensor": [[1.52, -0.32, 0.06], [-0.05, 1.84, 0.03], [-0.37, 0.31, 1.6]]}, {"site": "Si2", "mean": 2.2, "tensor": [[2.2, -0.24, -0.54], [0.11, 2.06, 0.1], [-0.19, 0.04, 2.35]]}, {"site": "Si3", "mean": 2.15, "tensor": [[2.28, 0.15, 0.35], [-0.14, 2.0, -0.25], [-0.03, -0.33, 2.18]]}, {"site": "Si4", "mean": 2.07, "tensor": [[2.3, 0.07, -0.3], [-0.21, 1.73, 0.17], [0.14, 0.17, 2.19]]}, {"site": "P1", "mean": -0.55, "tensor": [[-0.47, -0.18, 0.46], [-0.15, -0.73, -0.04], [0.46, -0.3, -0.43]]}, {"site": "P2", "mean": -0.49, "tensor": [[-0.49, 0.05, -0.4], [0.09, -0.66, -0.26], [-0.24, -0.17, -0.33]]}, {"site": "P3", "mean": -0.36, "tensor": [[-0.27, -0.39, -0.32], [-0.43, -0.51, 0.37], [-0.25, 0.22, -0.31]]}, {"site": "P4", "mean": -1.67, "tensor": [[-1.66, 0.06, 0.07], [0.1, -1.49, -0.03], [0.09, 0, -1.86]]}]}, "ground_state": {"method": "r²SCAN", "program": "dft", "energy_above_hull_meV_per_atom": 0, "magnetic_order": "none"}, "notes_on_the_results": {"notes": ["Where the gap without exact exchange is narrow or closed, as it is here, HSE06's electronic permittivity can be far off."]}, "run_times": {"this_property": ["HSE06 single point (9 atoms, 36 k-points): 77 s on 16 vCPUs (Intel Xeon).", "HSE06 DFPT permittivity and Born charges with their ground state (9 atoms, 36 k-points, 288-point k-mesh for the field's response in a reduced basis, 18-point k-mesh for the exact exchange in that response): 14 min on 32 vCPUs (AMD EPYC).", "Together these used 8.0 vCPU-hours."]}}